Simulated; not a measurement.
{"formula": "Ti5Zn2Al", "space_group": "I4/mmm", "property": "magnetic ground state among collinear orders", "method": {"name": "r²SCAN", "program": "dft", "known_error": "On metals with no moment on V to Ni or in an f shell in our tests, it told rightly whether a magnet has a net moment or is an antiferromagnet in 4 of 7, gave moments to 7 of 18 that have no magnetic order, and made weak magnets' moments several times too large. Its competing phases and elements may have used any of our builds. Put on one zero, their energies agreed within 0.13 meV per atom in nine of ten, but about one magnetic run in fifty ended in another state."}, "notes": ["The moments are spins alone, and a site's is that within a sphere whose radius is about 0.4 of its atom's shortest bond.", "A label such as Ti1 counts that element's sites, in the structure's order.", "The polarisation is averaged over about 0.1 eV.", "r²SCAN can give a metal moments that are too large, or that the real one lacks, and can choose the wrong order."], "caution": "Some of these results are doubtful; see the notes after them.", "structure": {"cell": {"a": 4, "c": 16.051}, "sites": [["Ti", "2a", 0, 0, 0], ["Ti", "8g", 0, 0.5, 0.1286], ["Zn", "4e", 0, 0, 0.2502], ["Al", "2b", 0, 0, 0.5]], "relaxed_in": "r²SCAN", "starting_structure": "a calculated one from the Alexandria database"}, "values": {"magnetic_order": "ferrimagnetic", "kind_of_order_is_decided_in_this_method": false, "net_moment_μB_per_formula_unit": 2.31, "magnetisation_T": 0.21, "site_moments_μB": {"Ti1": -0.45, "Ti2": 0.56}, "spin_polarisation_at_fermi_level_percent": 1, "list_of_orders": [{"order": "the ground state's order (spins opposed in none of the Ti2–Ti2 pairs at 2.83 Å, all of the Ti1–Ti2 pairs at 2.87 Å, none of the Ti2–Ti2 pairs at 3.90 Å and none at 4.13 Å)", "energy_meV_per_magnetic_atom": 0}, {"order": "spins opposed in none of the Ti2–Ti2 pairs at 2.83 Å, all of the Ti1–Ti2 pairs at 2.87 Å, all of the Ti2–Ti2 pairs at 3.90 Å and none at 4.13 Å", "energy_meV_per_magnetic_atom": 3.0}, {"order": "spins opposed in half of the Ti2–Ti2 pairs at 2.83 Å, all at 3.90 Å and all at 4.13 Å (0.5 μB on only 4/5 of the Ti)", "energy_meV_per_magnetic_atom": 12.4}]}, "ground_state": {"method": "r²SCAN", "program": "dft", "energy_above_hull_meV_per_atom": 13}, "notes_on_the_results": {"notes": ["By their coarse meshes of k-points, the list's energies can be several meV off.", "The magnetic order is undecided, since the lowest states are too close to rank with confidence. One of them has opposed spins and no net moment, and the values are for another. Spins are parallel out to 2.83 Å, and opposed in all of the Ti1–Ti2 pairs at 2.87 Å and in none of the Ti2–Ti2 pairs at 3.90 Å.", "This is the lowest state found from 15 collinear starts. The list's distances and energies, per Ti, are from rougher runs with fewer k-points, on the structure relaxed from parallel spins. Some spins of a parallel start turned over by themselves, so there is no relaxed parallel state to compare with. The list leaves out further states, from +12.9 up."]}}